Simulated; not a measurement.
{"formula": "LiCa2AuN2", "space_group": "P4_2/mnm", "property": "relaxed structure and formation energy", "method": {"name": "r²SCAN", "program": "dft", "known_error": "On compounds other than oxides and halides in our tests, it missed measured formation enthalpies by 0.06 eV per atom and volumes by 1.6% on average. Its competing phases and elements may have used any of our builds. Put on one zero, their energies agreed within 0.13 meV per atom in nine of ten, but about one magnetic run in fifty ended in another state."}, "notes": ["A learned potential took the relaxation's first steps, and DFT finished it. No distortion of lower symmetry was looked for, except any that an order of spins or orbitals brings, so the crystal may be unstable against one.", "The values with spin–orbit coupling rest on a further run, with no atom moved. All the others leave it out.", "The hull is built from a list of measured and predicted phases of these elements, in the same method. Most of those were relaxed by a learned potential and then loosely by DFT, which in a few left the potential's cell as it was.", "In our tests the cohesive energies of 22 transition metals missed by 0.4 eV per atom on average, and a compound carries its elements' errors in proportion.", "The formation energy is relative to bcc Li, fcc Ca, fcc Au and N₂ molecules.", "Our list of phases has no other structure of this formula, so none was compared.", "The gap in r²SCAN is typically 20 to 30% too narrow, by our tests.", "With spin–orbit coupling a gap in r²SCAN is usually too narrow, so it needn't be nearer the real one than the gap without."], "structure": {"cell": {"a": 5.439, "c": 6.549}, "sites": [["Li", "2a", 0, 0, 0], ["Ca", "4d", 0, 0.5, 0.25], ["Au", "2b", 0, 0, 0.5], ["N", "4f", 0.2352, 0.2352, 0]], "relaxed_in": "r²SCAN", "before_relaxation": {"source": "a calculated one, made by putting other elements into a structure from the Materials Project or the Crystallography Open Database and relaxing it with the learned potential PET-OMat", "space_group": "P4_2/mnm", "cell": {"a": 5.479, "c": 6.597}, "sites": [["Li", "2a", 0, 0, 0], ["Ca", "4d", 0, 0.5, 0.25], ["Au", "2b", 0, 0, 0.5], ["N", "4f", 0.2354, 0.2354, 0]]}}, "values": {"formation_energy_eV_per_atom": -0.76, "energy_above_hull_meV_per_atom": 0, "cohesive_energy_eV_per_atom": 3.88, "band_gap_eV": 1.13, "gap_is_direct": true, "least_direct_gap_eV": 1.13, "density_g_per_cm3": 5.35, "volume_Å3_per_atom": 16.15, "magnetic_order": "none", "formation_energy_with_spin_orbit_eV_per_atom": -0.765, "band_gap_with_spin_orbit_eV": 0.98, "least_direct_gap_with_spin_orbit_eV": 0.98, "dimensions_of_bonding": 3, "is_polar": false, "nearest_neighbours_Å": {"Li–N": 1.81, "Au–N": 2.04, "Ca–N": 2.53}, "neighbours": {"Li": "2 N at 1.81 Å (180° apart)", "Ca": "4 N at 2.53 Å [CaN₄ tetrahedron, angles 99 to 115°]", "Au": "2 N at 2.04 Å (180° apart)", "N": "1 Li at 1.81 Å, 1 Au at 2.04 Å and 4 Ca at 2.53 Å [NLiAuCa₄ octahedron, angles 81 to 99°]"}, "shortest_distances_of_other_pairs_Å": {"Li–Ca": 3.17, "Ca–Au": 3.17, "Li–Au": 3.27, "Ca–Ca": 3.27}, "lowest_mixture_of_other_formulas": [{"formula": "Ca2AuN", "space_group": "Cmcm", "share_of_atoms": 0.333, "formation_energy_eV_per_atom": -0.92, "structure_is_from": "the Materials Project"}, {"formula": "CaN2", "space_group": "I4/mmm", "share_of_atoms": 0.25, "formation_energy_eV_per_atom": -0.648, "structure_is_from": "the Materials Project"}, {"formula": "LiCaN", "space_group": "Pnma", "share_of_atoms": 0.25, "formation_energy_eV_per_atom": -0.776, "structure_is_from": "the Materials Project"}, {"formula": "LiAu", "space_group": "Pm-3m", "share_of_atoms": 0.167, "formation_energy_eV_per_atom": -0.531, "structure_is_from": "the Materials Project"}], "energy_above_that_mixture_meV_per_atom": -9}, "notes_on_the_results": {"notes": ["Through its 4 N, Ca shares edges with 2 Ca, and corners with 8 Ca (Ca–N–Ca 99 to 175°). That count leaves out Li and Au.", "The relaxed crystal is itself among the listed phases, one built by analogy with a form of LiCa₂CuN₂.", "No moments survive from a start with parallel spins.", "The band gap is direct, at Γ."]}, "run_times": {"relaxation_and_ground_state": ["r²SCAN single point, 3 runs (12 atoms): from 8 s (54 k-points, spin-polarised) to 11 s (192 k-points) on 4 vCPUs, summing to 27 s.", "r²SCAN relaxation (12 atoms, 54 k-points, 5 steps): 9 s on 4 vCPUs (Intel Xeon Platinum 8488C).", "r²SCAN single point with band energies, 2 runs (12 atoms, 54 k-points): 6 s (bands at 8 k-points) and 7 s (bands at 39 k-points) on 4 vCPUs.", "r²SCAN+SOC single point with band energies (12 atoms, 36 k-points, bands at 8 k-points): 17 s on 4 vCPUs (Intel Xeon 6975P-C).", "r²SCAN+SOC single point with band energies (12 atoms, 36 k-points, with a search for the band edges over many further k-points): 3 s on one H100 GPU.", "Together these used 4.4 vCPU-minutes and 3 s of an H100."]}}